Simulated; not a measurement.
{"formula": "NH6PO4", "space_group": "I-42d", "property": "Bader charges", "method": {"name": "r²SCAN, with Bader's analysis of the density", "program": "our DFT code", "known_error": "In our tests on over 100 crystals, our DFT code's and VASP's mean charges of an element differed by 0.01 e in the median, and by about 0.3 e at most, in perchlorates, where our DFT code's match a calculation with all the electrons."}, "notes": ["Sites are numbered by element in the order of the structure's list, and are given only where an element's atoms differ by 0.05 e or more.", "A Bader charge is not an oxidation state: in a salt it's usually smaller, and in an alloy it also counts how the atoms share the space.", "Our own script averages the atoms' charges, and gives any maximum of the density on a bond between two like atoms of a non-metal or metalloid to those atoms.", "The remaining notes are on the crystal's structure and ground state.", "The gap in r²SCAN is typically 20 to 30% too narrow, by our tests."], "values": {"mean_charges_e": {"N": -1.19, "H": 0.56, "P": 3.88, "O": -1.52}, "charges_of_unlike_sites_e": {"H1": 0.67, "H2": 0.51}, "mean_basin_volumes_Å3": {"N": 16.7, "H": 2.1, "P": 2.8, "O": 17.4}}, "structure": {"cell": {"a": 7.371, "c": 7.633}, "sites": [["N", "4a", 0, 0, 0], ["H", "8d", 0.3551, 0.25, 0.125], ["H", "16e", 0.0185, 0.6136, 0.3264], ["P", "4b", 0, 0, 0.5], ["O", "16e", 0.0881, 0.6493, 0.8632]], "relaxed_in": "r²SCAN", "starting_structure": "a calculated one from the Materials Project"}, "ground_state": {"method": "r²SCAN", "program": "our DFT code", "energy_above_hull_meV_per_atom": 6, "magnetic_order": "none"}, "notes_on_the_results": {"notes": ["The remaining notes are on the crystal's structure and ground state.", "The crystal lies 6 meV per atom above another structure of this formula, one from the Materials Project in space group Fdd2, made of separate H₂PO₄ and NH₄ groups."]}, "run_times": {"this_property": ["Our DFT code, r²SCAN single point with Bader charges (24 atoms, 192 k-points): 24 s on 4 vCPUs (AMD EPYC)."]}}